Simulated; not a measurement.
{"formula": "Rb6ZnS4", "space_group": "P6_3mc", "property": "relaxed structure and formation energy", "method": {"name": "r²SCAN+rVV10", "program": "dft"}, "notes": ["A learned potential took the relaxation's first steps, and DFT finished it. No distortion of lower symmetry was looked for, except any that an order of spins or orbitals brings, so the crystal may be unstable against one.", "The hull is built from a list of measured and predicted phases of these elements, in the same method. Most of those were relaxed by a learned potential and then loosely by DFT, which in a few left the potential's cell as it was.", "A label such as Rb1 counts that element's sites, in the structure's order.", "The formation energy is relative to bcc Rb, hcp Zn and orthorhombic S₈.", "Our list of phases has no other structure of this formula, so none was compared.", "The gap in r²SCAN+rVV10 is typically 20 to 30% too narrow, by our tests."], "structure": {"cell": {"a": 10.103, "c": 7.899}, "sites": [["Rb", "6c", 0.1466, 0.8534, 0], ["Rb", "6c", 0.472, 0.528, 0.3168], ["Zn", "2b", "1/3", "2/3", 0.7036], ["S", "2b", "1/3", "2/3", 0.01], ["S", "6c", 0.2015, 0.7985, 0.6089]], "relaxed_in": "r²SCAN+rVV10", "before_relaxation": {"source": "a guess, made by putting other elements into another crystal's structure, and relaxing or resizing it with learned potentials", "space_group": "P6_3mc", "cell": {"a": 10.194, "c": 7.944}, "sites": [["Rb", "6c", 0.1469, 0.8531, 0], ["Rb", "6c", 0.4723, 0.5277, 0.317], ["Zn", "2b", "1/3", "2/3", 0.704], ["S", "2b", "1/3", "2/3", 0.0108], ["S", "6c", 0.2021, 0.7979, 0.6091]]}}, "values": {"formation_energy_eV_per_atom": -1.257, "energy_above_hull_meV_per_atom": 0, "cohesive_energy_eV_per_atom": 2.98, "band_gap_eV": 2.05, "gap_is_direct": true, "least_direct_gap_eV": 2.05, "density_g_per_cm3": 3.36, "volume_Å3_per_atom": 31.74, "magnetic_order": "none", "dimensions_of_bonding": 3, "is_polar": true, "nearest_neighbours_Å": {"Zn–S": 2.42, "Rb–S": 3.24}, "neighbours": {"Rb1": "4 S (1 at 3.24 and 3 at 3.27 Å) [RbS₄, with angles of 74, 104, 109 and 138°]", "Rb2": "6 S (2 at 3.31, 3 at 3.43 and 1 at 3.73 Å), 1 Zn at 3.52 Å and 2 Rb at 3.64 Å", "Zn": "4 S at 2.42 Å [ZnS₄ tetrahedron]", "S1": "1 Zn at 2.42 Å and 9 Rb (3 at 3.27, 3 at 3.43 and 3 at 3.73 Å)", "S2": "1 Zn at 2.42 Å and 7 Rb at 3.24 to 3.43 Å"}, "lowest_mixture_of_other_formulas": [{"formula": "Rb2S", "space_group": "Fm-3m", "share_of_atoms": 0.545, "formation_energy_eV_per_atom": -1.227, "structure_is_from": "the Materials Project"}, {"formula": "Rb2ZnS2", "space_group": "Ibam", "share_of_atoms": 0.455, "formation_energy_eV_per_atom": -1.263, "structure_is_by_analogy": true}], "energy_above_that_mixture_meV_per_atom": -14}, "notes_on_the_results": {"notes": ["The relaxed crystal is itself among the listed phases, one built by analogy with a form of Rb₆HgS₄.", "No moments survive from a start with parallel spins.", "The band gap is direct, at Γ. The valence bands are as high at a point near k = (0.17, 0, 0), to within 0.01 eV. Here k is in the reciprocal axes of the conventional cell."], "on_the_method": {"known_error": "On compounds with a large volume per atom in our tests, it missed measured formation enthalpies by 0.06 eV per atom and volumes by 1.7% on average. Its competing phases and elements may have used any of our builds. Put on one zero, their energies agreed within 0.13 meV per atom in nine of ten, but about one magnetic run in fifty ended in another state."}}, "run_times": {"relaxation_and_ground_state": ["The learned potential PET-MAD, first guess at the structure, which DFT may not use (22 atoms): 6 s on 4 vCPUs (AMD EPYC).", "r²SCAN+rVV10 single point, 2 runs (22 atoms): 12 s (80 k-points) and 18 s (3×3×3 k-mesh, spin-polarised) on 16 vCPUs (Intel Xeon).", "r²SCAN+rVV10 relaxation (22 atoms, 3×3×3 k-mesh, 5 steps): 19 s on 16 vCPUs (Intel Xeon).", "r²SCAN+rVV10 single point with band energies, 2 runs (22 atoms, 3×3×3 k-mesh): 16 s (bands at 24 k-points) and 18 s (bands at 13 k-points) on 16 vCPUs (Intel Xeon).", "Together these used 23 vCPU-minutes."]}}